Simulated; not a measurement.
{"formula": "BaMnO3", "space_group": "P6_3/mmc", "property": "altermagnetism and spin splitting", "method": {"name": "r²SCAN+U (U = 1.7 eV on Mn)", "program": "dft", "known_error": "Its classing of a given order agreed with a second analysis for all 137 antiferromagnets in our tests, so it is as sure as the calculated order and structure."}, "notes": ["These values belong to the calculated collinear order, which may well not be the real one, and another order would have others.", "The remaining notes are on the crystal's structure and ground state.", "In our tests on oxides, the gap in r²SCAN with a U missed measured ones by 0.5 eV on average, and was about as often too wide as too narrow.", "r²SCAN+U can choose the wrong magnetic order, or give one to a crystal that really has none."], "structure": {"cell": {"a": 5.715, "c": 4.842}, "sites": [["Ba", "2c", "1/3", "2/3", 0.25], ["Mn", "2a", 0, 0, 0], ["O", "6h", 0.8517, 0.7034, 0.25]], "relaxed_in": "r²SCAN+U (U = 1.7 eV on Mn)", "starting_structure": "a measured one from the Crystallography Open Database"}, "values": {"is_altermagnet": false, "largest_spin_moment_within_a_sphere_μB": 2.54, "best_other_order_less_best_altermagnet_meV_per_magnetic_atom": -1.3}, "measured": ["Measured: ordered moment 1.31 μB (for Mn, 1.7 K, neutron powder diffraction)."], "ground_state": {"method": "r²SCAN+U", "program": "dft", "energy_above_hull_meV_per_atom": 0, "magnetic_order": "antiferromagnetic"}, "notes_on_the_results": {"notes": ["In the calculated order, spins are opposed in all of the Mn–Mn pairs at 2.42 Å. The real crystal's pattern can be another.", "It isn't an altermagnet, since a translation takes one spin's atoms to the other's, which makes the two spins' bands the same at every k-point. Of the orders that were searched, the best altermagnet lies 1.3 meV per Mn higher. That compares the best order of each sort on the structure and k-points of the search's rougher runs, and so leaves out what each gains by relaxing."]}}